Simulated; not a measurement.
{"formula": "Ca2TeF2", "space_group": "I4/mmm", "property": "elastic stiffness", "method": {"name": "r²SCAN, from the stresses under strains of about 1% with the atoms relaxed, at 0 K", "program": "dft", "known_error": "In our tests of r²SCAN on semiconductors and insulators without moments, the bulk modulus was typically 6% from the measured one (167 crystals), and the shear modulus 4%, mostly too high (57)."}, "notes": ["The constants are the independent ones, in Voigt's notation, with x along a and y in the plane of a and b.", "The first three moduli are a polycrystal's, as Hill's means of Reuss's and Voigt's bounds, and they give the sound speeds and the Debye temperature. The hydrostatic bulk modulus is a single crystal's, in the limit of zero pressure. The minimum conductivity is Cahill's estimate of what vibrations alone would carry in the same solid fully disordered, at high temperature, and isn't the crystal's.", "An elastically stable crystal can still have unstable vibrations.", "The values leave out spin–orbit coupling.", "The remaining notes are on the crystal's structure and ground state.", "The gap in r²SCAN is typically 20 to 30% too narrow, by our tests."], "values": {"bulk_modulus_GPa": 59.5, "shear_modulus_GPa": 31.4, "young_modulus_GPa": 80.1, "poisson_ratio": 0.28, "elastically_stable": true, "elastic_constants_GPa": {"C11": 129, "C12": 21.5, "C13": 33.6, "C33": 101, "C44": 23.8, "C66": 26.8}, "density_g_per_cm3": 4.18, "hydrostatic_bulk_modulus_GPa": 59.3, "bulk_modulus_bounds_GPa": [59.3, 59.6], "shear_modulus_bounds_GPa": [29.9, 32.9], "universal_anisotropy_index": 0.51, "bulk_over_shear_modulus": 1.89, "young_moduli_along_x_y_z_GPa": [117, 117, 85.8], "linear_compressibilities_along_x_y_z_per_TPa": [5.2, 5.2, 6.45], "longitudinal_sound_speed_km_per_s": 4.92, "transverse_sound_speed_km_per_s": 2.74, "mean_sound_speed_km_per_s": 3.05, "debye_temperature_K": 337, "minimum_lattice_thermal_conductivity_W_per_m_K": 0.8}, "structure": {"cell": {"a": 3.957, "c": 12.455}, "sites": [["Ca", "4e", 0, 0, 0.351], ["Te", "2a", 0, 0, 0], ["F", "4d", 0, 0.5, 0.25]], "relaxed_in": "r²SCAN", "starting_structure": "a calculated one from the Alexandria database"}, "ground_state": {"method": "r²SCAN", "program": "dft", "energy_above_hull_meV_per_atom": 42, "magnetic_order": "none"}, "run_times": {"this_property": ["r²SCAN relaxation in a fixed cell for the elastic constants, 5 runs (5 atoms, 243 k-points): from 5 s (1 step) to 12 s (3 steps) on 4 vCPUs (AMD EPYC), summing to 43 s."]}}